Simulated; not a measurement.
{"series": "added I, on bare Ir(100)", "what_changes": "the coverage", "about": "These values are gathered from the members' own records, and the series may have further members that aren't given here. A pair of members is compared in the methods that have both. The methods disagree on it if two put it in opposite orders, each by more than any stated margin, and it's otherwise too close to tell if one is within that margin. Signs are counted likewise. A percentage is null where the mean size is within the margin. Agreement between methods doesn't show that they're right.", "quantities": [{"quantity": "the mean energy of 1/2 I₂(g) → I(surface), in eV", "methods_and_checks": ["r²SCAN+rVV10, on the lowest structures that a search on learned potentials and DFT's relaxations found. A mean or a change counts from the starting surface. RPBE and rev-vdW-DF2 are single points on the r²SCAN+rVV10 structures and lattice, and of those only rev-vdW-DF2 has dispersion. The cell keeps the untreated lattice, so a modified layer can be strained. Energies have no zero-point, thermal or spin–orbit terms, and none is a barrier. Against measurements, r²SCAN+rVV10 overbound atoms on metals by a mean 12% of their bonds (28% for halogens), where RPBE erred by 5%, and its shifts of levels were off by 38%. Both missed our marks."], "members": [{"member": "0.9 per nm², or 1/16 for each (1×1) cell of the unreconstructed face", "note": "The added atoms lie on the surface, and break none of its back bonds.", "r²SCAN+rVV10": -2.79, "RPBE": -1.8, "rev-vdW-DF2": -2.43}, {"member": "3.4 per nm², or 1/4 for each (1×1) cell of the unreconstructed face", "note": "The added atoms lie on the surface, and break none of its back bonds.", "r²SCAN+rVV10": -2.67, "RPBE": -1.67, "rev-vdW-DF2": -2.32}, {"member": "6.8 per nm², or 1/2 for each (1×1) cell of the unreconstructed face", "note": "The added atoms lie on the surface, and break none of its back bonds.", "r²SCAN+rVV10": -2.14, "RPBE": -1.19, "rev-vdW-DF2": -1.88}, {"member": "10.2 per nm², or 3/4 for each (1×1) cell of the unreconstructed face", "note": "Back bonds broken in the cell: 8. Added atoms that lie beneath a neighbour: 3. Atoms other than H, N, O, S and halogens that lie over 1.2 Å from the starting places that they best match: 1 Ir (up to 5.9 Å; 1 lifted by over 1.5 Å, and at most 4.0).", "r²SCAN+rVV10": -1.54, "RPBE": -0.76, "rev-vdW-DF2": -1.35}, {"member": "13.6 per nm², or 1 for each (1×1) cell of the unreconstructed face", "note": "Back bonds broken in the cell: 16. Added atoms that lie beneath a neighbour: 2. Atoms other than H, N, O, S and halogens that lie over 1.2 Å from the starting places that they best match: 2 Ir (up to 4.6 Å; 2 lifted by over 1.5 Å, and at most 4.2).", "r²SCAN+rVV10": -1.28, "RPBE": -0.49, "rev-vdW-DF2": -1.09}], "agreement": {"margin": 0.03, "all methods": {"on_each_member's_sign": {"agree": 5, "disagree": 0}, "on_each_pair's_order": {"agree": 10, "disagree": 0}}, "RPBE against r²SCAN+rVV10": {"on_each_member's_sign": {"agree": 5, "disagree": 0}, "on_each_pair's_order": {"agree": 10, "disagree": 0}, "mean_difference": 0.902, "mean_absolute_difference_as_percent_of_the_mean_size": 43.3, "mean_absolute_difference_in_changes_between_members_as_percent_of_their_mean_size": 15.4}, "rev-vdW-DF2 against r²SCAN+rVV10": {"on_each_member's_sign": {"agree": 5, "disagree": 0}, "on_each_pair's_order": {"agree": 10, "disagree": 0}, "mean_difference": 0.27, "mean_absolute_difference_as_percent_of_the_mean_size": 13.0, "mean_absolute_difference_in_changes_between_members_as_percent_of_their_mean_size": 12.0}}}, {"quantity": "the change of the work function, in eV", "methods_and_checks": [{"for": ["0.9 per nm², or 1/16 for each (1×1) cell of the unreconstructed face", "3.4 per nm², or 1/4 for each (1×1) cell of the unreconstructed face", "6.8 per nm², or 1/2 for each (1×1) cell of the unreconstructed face"], "about": "r²SCAN+rVV10, on the lowest structures that a search on learned potentials and DFT's relaxations found. A mean or a change counts from the starting surface. RPBE and rev-vdW-DF2 are single points on the r²SCAN+rVV10 structures and lattice, and of those only rev-vdW-DF2 has dispersion. The cell keeps the untreated lattice, so a modified layer can be strained. Energies have no zero-point, thermal or spin–orbit terms, and none is a barrier. Against measurements, r²SCAN+rVV10 overbound atoms on metals by a mean 12% of their bonds (28% for halogens), where RPBE erred by 5%, and its shifts of levels were off by 38%. Both missed our marks."}, {"for": ["10.2 per nm², or 3/4 for each (1×1) cell of the unreconstructed face", "13.6 per nm², or 1 for each (1×1) cell of the unreconstructed face"], "about": "r²SCAN+rVV10, on the lowest structures that a search on learned potentials and DFT's relaxations found. A mean or a change counts from the starting surface. RPBE and rev-vdW-DF2 are single points on the r²SCAN+rVV10 structures and lattice, and of those only rev-vdW-DF2 has dispersion. The cell keeps the untreated lattice, so a modified layer can be strained. Energies have no zero-point, thermal or spin–orbit terms, and none is a barrier. Against measurements, r²SCAN+rVV10 overbound atoms on metals by a mean 12% of their bonds (28% for halogens), where RPBE erred by 5%, and its shifts of levels were off by 38%. Both missed our marks. A rebuilt layer's shift of levels depends on the structure that its search ended in, which all the methods share. In 76 such layers a second search moved it by a mean 22% (0.24 eV) in r²SCAN+rVV10, and by up to 2 eV, with a change of sign. It moved 78 plain overlayers' shifts by a mean 4%, and seven of those by 0.05 to 0.5 eV."}], "members": [{"member": "0.9 per nm², or 1/16 for each (1×1) cell of the unreconstructed face", "r²SCAN+rVV10": -0.51, "RPBE": -0.49, "rev-vdW-DF2": -0.52}, {"member": "3.4 per nm², or 1/4 for each (1×1) cell of the unreconstructed face", "r²SCAN+rVV10": -1.66, "RPBE": -1.57, "rev-vdW-DF2": -1.66}, {"member": "6.8 per nm², or 1/2 for each (1×1) cell of the unreconstructed face", "r²SCAN+rVV10": -1.13, "RPBE": -1.08, "rev-vdW-DF2": -1.18}, {"member": "10.2 per nm², or 3/4 for each (1×1) cell of the unreconstructed face", "r²SCAN+rVV10": 0.27, "RPBE": 0.26, "rev-vdW-DF2": 0.08}, {"member": "13.6 per nm², or 1 for each (1×1) cell of the unreconstructed face", "r²SCAN+rVV10": 0.08, "RPBE": 0.07, "rev-vdW-DF2": -0.06}], "agreement": {"margin": 0.03, "all methods": {"on_each_member's_sign": {"agree": 4, "disagree": 1}, "on_each_pair's_order": {"agree": 10, "disagree": 0}}, "RPBE against r²SCAN+rVV10": {"on_each_member's_sign": {"agree": 5, "disagree": 0}, "on_each_pair's_order": {"agree": 10, "disagree": 0}, "mean_difference": 0.028, "mean_absolute_difference_as_percent_of_the_mean_size": 4.9, "mean_absolute_difference_in_changes_between_members_as_percent_of_their_mean_size": 5.1}, "rev-vdW-DF2 against r²SCAN+rVV10": {"on_each_member's_sign": {"agree": 4, "disagree": 1}, "on_each_pair's_order": {"agree": 10, "disagree": 0}, "mean_difference": -0.078, "mean_absolute_difference_as_percent_of_the_mean_size": 10.7, "mean_absolute_difference_in_changes_between_members_as_percent_of_their_mean_size": 10.1}}}, {"quantity": "the energy to take off Ir(g), in eV", "methods_and_checks": ["r²SCAN+rVV10. Each value is one local removal from the lowest structure that a search found, with ligands from within 5 Å. What stays behind was only relaxed, so a value is an upper bound, and can jump by several eV between members with the atom that was within reach and how well its hole heals. All the methods share those structures, so their agreement doesn't make such a jump a trend in etching. None has been checked against a measurement. RPBE and rev-vdW-DF2 are single points on the r²SCAN+rVV10 structures and lattice, and of those only rev-vdW-DF2 has dispersion. The cell keeps the untreated lattice, so a modified layer can be strained. Energies have no zero-point, thermal or spin–orbit terms, and none is a barrier."], "members": [{"member": "0.9 per nm², or 1/16 for each (1×1) cell of the unreconstructed face", "note": "Bonds cut: 8 Ir–Ir and 1 Ir–I.", "r²SCAN+rVV10": 8.11, "RPBE": 6.85, "rev-vdW-DF2": 8.21}, {"member": "3.4 per nm², or 1/4 for each (1×1) cell of the unreconstructed face", "note": "Bonds cut: 8 Ir–Ir and 1 Ir–I.", "r²SCAN+rVV10": 8.01, "RPBE": 6.72, "rev-vdW-DF2": 8.11}, {"member": "6.8 per nm², or 1/2 for each (1×1) cell of the unreconstructed face", "note": "Bonds cut: 8 Ir–Ir and 1 Ir–I.", "r²SCAN+rVV10": 7.91, "RPBE": 6.61, "rev-vdW-DF2": 7.99}], "agreement": {"margin": 0.03, "all methods": {"on_each_member's_sign": {"agree": 3, "disagree": 0}, "on_each_pair's_order": {"agree": 3, "disagree": 0}}, "RPBE against r²SCAN+rVV10": {"on_each_member's_sign": {"agree": 3, "disagree": 0}, "on_each_pair's_order": {"agree": 3, "disagree": 0}, "mean_difference": -1.28, "mean_absolute_difference_as_percent_of_the_mean_size": 16.0, "mean_absolute_difference_in_changes_between_members_as_percent_of_their_mean_size": 20.0}, "rev-vdW-DF2 against r²SCAN+rVV10": {"on_each_member's_sign": {"agree": 3, "disagree": 0}, "on_each_pair's_order": {"agree": 3, "disagree": 0}, "mean_difference": 0.0933, "mean_absolute_difference_as_percent_of_the_mean_size": 1.2, "mean_absolute_difference_in_changes_between_members_as_percent_of_their_mean_size": 10.0}}}, {"quantity": "the energy to take off IrI₃(g), in eV", "methods_and_checks": ["r²SCAN+rVV10. Each value is one local removal from the lowest structure that a search found, with ligands from within 5 Å. What stays behind was only relaxed, so a value is an upper bound, and can jump by several eV between members with the atom that was within reach and how well its hole heals. All the methods share those structures, so their agreement doesn't make such a jump a trend in etching. None has been checked against a measurement. RPBE and rev-vdW-DF2 are single points on the r²SCAN+rVV10 structures and lattice, and of those only rev-vdW-DF2 has dispersion. The cell keeps the untreated lattice, so a modified layer can be strained. Energies have no zero-point, thermal or spin–orbit terms, and none is a barrier."], "members": [{"member": "3.4 per nm², or 1/4 for each (1×1) cell of the unreconstructed face", "note": "Bonds cut: 8 Ir–Ir and 11 Ir–I. It had 1 of its 3 ligands, and took 2 from other atoms. With the rest in its lowest known form it would be 10.28 eV in r²SCAN+rVV10.", "r²SCAN+rVV10": 10.43, "RPBE": 6.84, "rev-vdW-DF2": 9.5}, {"member": "6.8 per nm², or 1/2 for each (1×1) cell of the unreconstructed face", "note": "Bonds cut: 8 Ir–Ir and 5 Ir–I. It had 1 of its 3 ligands, and took 2 from other atoms.", "r²SCAN+rVV10": 7.84, "RPBE": 4.25, "rev-vdW-DF2": 7.32}, {"member": "10.2 per nm², or 3/4 for each (1×1) cell of the unreconstructed face", "note": "Bonds cut: 3 Ir–I. It had 3 of its 3 ligands already.", "r²SCAN+rVV10": 3.25, "RPBE": 1.63, "rev-vdW-DF2": 3.11}], "agreement": {"margin": 0.03, "all methods": {"on_each_member's_sign": {"agree": 3, "disagree": 0}, "on_each_pair's_order": {"agree": 3, "disagree": 0}}, "RPBE against r²SCAN+rVV10": {"on_each_member's_sign": {"agree": 3, "disagree": 0}, "on_each_pair's_order": {"agree": 3, "disagree": 0}, "mean_difference": -2.93, "mean_absolute_difference_as_percent_of_the_mean_size": 40.9, "mean_absolute_difference_in_changes_between_members_as_percent_of_their_mean_size": 27.4}, "rev-vdW-DF2 against r²SCAN+rVV10": {"on_each_member's_sign": {"agree": 3, "disagree": 0}, "on_each_pair's_order": {"agree": 3, "disagree": 0}, "mean_difference": -0.53, "mean_absolute_difference_as_percent_of_the_mean_size": 7.4, "mean_absolute_difference_in_changes_between_members_as_percent_of_their_mean_size": 11.0}}}]}